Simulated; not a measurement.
{"material": "amorphous SiO₂/largely crystalline HfO₂ with an oxide layer of 75% Ce and 25% Gd", "family": "dipole layers between amorphous silica and largely crystalline hafnia", "design": {"dopant": "Ce", "codopant": "Gd", "share": 25}, "added_cations_1e14_per_cm2": {"Ce": 5.44, "Gd": 1.81}, "method": "Learned potentials made this structure. NEP89 quenched the two films, and PET-MAD relaxed them, and then, with every mass set to 25 u, melted the middle of the stack at 5000 K, held it at 3200 K for 4.5 ps, cooled it to 1400 K in 9 ps and then to 100 K, and relaxed it. r²SCAN in VASP at 420 eV (PAW, Γ point, dipole correction) then relaxed it for up to 12 steps, towards 0.12 eV/Å. Atoms tagged 0 stayed where the potentials put them, and those tagged 2 moved as one body. A threshold shift is the vacuum step of a blank, which is the same stack with a layer of HfO₂, less this stack's. The learned potential is poor for open 4f shells, so it melted Y in place of Gd, and only the DFT relaxation tells the two apart. There Gd is trivalent, with its 4f electrons held in the core, so their levels are left out of the gap. Our DFT code has no PAW file of Eu, Gd or Yb with 4f in the core, so VASP calculated these cells. The undoped ones are our DFT code's.", "check_against_measurements": "This method missed its check: for six elements, differences between mean shifts were 0.32 V off, where 0.25 was allowed and predicting no change gives 0.44. That supports a large change's direction, and not its size. The other quantities are unchecked. No measured shift was compared for Ce. Measured with Gd alone, in other stacks: about −0.35 V from a cap of unknown dose, though +0.11 V without the gate's silicon overlayer (Caraveo-Frescas et al., Applied Physics Letters, 2012).", "limits": "There is no silicon channel, gate metal or fixed charge, and the layer was put at the interface by hand. The potentials have no explicit long-range electrostatics. PET-MAD's energies favour large dipoles more than r²SCAN's do, so it probably exaggerates differences between layers. The slab's free faces can set its gap. The melt's height is fixed by an assumed volume for each oxide, which the added thickness mostly repeats.", "note": "This is one small glass. Its step scatters from glass to glass by 0.6 to 1.2 V, depending on the layer, so only the mean of many is a prediction. A state's shares are of its weight inside VASP's PAW spheres, and another division would give other shares.", "zero_of_the_shifts": "The blank only adds HfO₂ to HfO₂, which should shift nothing, yet its vacuum step lies 0.26 ± 0.05 V from that of the stack with no layer, for an unknown cause. So the zero of these shifts is unsure by about that much, and those from the blank were mostly more negative than the measured ones.", "threshold_shift_of_all_cells_V": {"mean": -0.508, "standard_error": 0.065, "cells": 121, "mean_from_the_stack_with_no_layer": -0.233}, "r2SCAN": {"vacuum_step_hafnia_less_silica_eV": -0.496, "slab_gap_eV": 1.237, "highest_filled_state_shares": {"O": 0.88, "Si": 0.0, "Hf": 0.06, "Ce": 0.05, "Gd": 0.0}, "lowest_empty_state_shares": {"O": 0.02, "Si": 0.0, "Hf": 0.0, "Ce": 0.98, "Gd": 0.0}, "threshold_shift_V": -0.511, "largest_force_left_eV_per_angstrom": 0.21, "dopants": {"Ce": {"effective_coordination_number": 5.13, "oxygen_bond_angstrom": 2.249, "share_of_its_oxygens_on_Si": 0.13, "share_of_its_oxygens_on_Hf": 0.78}, "Gd": {"effective_coordination_number": 4.59, "oxygen_bond_angstrom": 2.248, "share_of_its_oxygens_on_Si": 0.73, "share_of_its_oxygens_on_Hf": 0.36}}, "Si_O_Si_bridges": 41, "oxygens_on_one_Si": 14, "O_O_bonds": 0}, "structure_from_the_learned_potentials": {"cell_angstrom": [10.5, 10.5, 29.0], "elements": "O Si O Si O O O O O O Si O Si O O O O Si O Si O O O Si O O Si O O O O Si Si Si O O Si O Si O O O O O O O Si Si Si O Si O Si Si O Si O O O O Si O Si Si O O O O O O Si O O Hf O O Hf Hf Hf Hf O Hf O O Hf O Hf Hf Hf Hf O Hf O O O Hf O O Hf Hf O O O O O O O O O O O Hf Hf O O O O O Hf O Hf Hf O Hf Hf O O O Hf O O O O O O O Hf O O O O O O O O Ce Gd O O Ce O O O Ce Ce Ce O O O O O Ce O O O Gd O", "tags": "01110011101001001010010001100110000011100011000111010000011110111111101121121222211212222111122112211222212212121121222121121112222112111112121111111111111111111111111", "positions_angstrom": [[3.092, 1.121, 7.475], [0.841, 9.272, 10.409], [5.423, 6.134, 9.483], [5.533, 5.541, 13.995], [2.183, 6.984, 5.684], [3.866, 6.94, 7.724], [1.768, 2.19, 9.498], [10.388, 8.032, 9.919], [3.521, 1.551, 11.42], [9.058, 6.115, 8.393], [5.676, 8.49, 12.875], [5.565, 9.463, 7.316], [1.804, 0.98, 8.44], [0.368, 5.435, 10.178], [3.583, 2.873, 5.661], [0.832, 9.074, 6.322], [9.334, 2.133, 10.255], [8.568, 6.41, 6.882], [1.76, 10.07, 9.318], [7.041, 9.083, 7.878], [3.903, 4.361, 7.958], [6.018, 7.176, 13.838], [1.005, 6.893, 7.995], [4.42, 4.039, 6.444], [9.868, 6.897, 5.993], [5.248, 8.032, 11.358], [9.278, 1.228, 16.878], [9.535, 0.22, 5.314], [8.294, 2.97, 7.943], [0.87, 1.861, 11.983], [5.19, 1.968, 16.689], [8.001, 0.454, 5.847], [0.483, 0.132, 6.049], [3.167, 1.306, 5.87], [6.786, 10.088, 5.109], [8.024, 4.979, 6.26], [1.772, 5.324, 10.994], [7.42, 6.632, 11.093], [7.394, 5.085, 11.756], [7.524, 7.674, 7.124], [7.779, 2.079, 5.668], [0.487, 0.898, 7.496], [6.84, 8.615, 9.421], [8.473, 5.266, 12.917], [7.997, 10.326, 7.376], [5.934, 3.531, 6.65], [3.774, 6.914, 6.08], [7.932, 2.704, 9.615], [2.181, 2.312, 11.068], [6.025, 1.304, 13.566], [7.532, 3.424, 6.592], [1.731, 6.195, 12.33], [3.947, 5.738, 8.831], [5.308, 9.598, 5.719], [4.627, 8.132, 5.368], [0.841, 7.464, 6.471], [4.285, 0.281, 5.302], [6.734, 1.685, 9.982], [4.006, 5.651, 14.544], [10.22, 10.266, 10.995], [9.894, 1.264, 11.494], [4.343, 5.45, 5.616], [10.413, 6.602, 9.149], [6.216, 7.326, 10.246], [7.614, 4.074, 10.504], [1.863, 8.709, 11.549], [2.234, 3.872, 11.457], [2.89, 5.884, 9.989], [6.242, 4.652, 15.157], [1.712, 0.873, 5.237], [1.596, 7.714, 12.819], [5.898, 4.929, 12.502], [3.781, 3.179, 21.884], [6.376, 1.647, 18.306], [0.217, 4.203, 19.87], [8.982, 8.425, 23.839], [1.499, 8.462, 18.631], [10.278, 3.174, 23.467], [2.367, 8.426, 22.366], [5.03, 3.174, 23.469], [6.502, 10.174, 22.077], [1.158, 5.194, 18.46], [2.71, 4.94, 20.155], [9.031, 6.674, 21.881], [8.907, 10.331, 19.812], [8.981, 1.427, 23.839], [10.278, 6.674, 23.467], [10.28, 10.173, 23.468], [7.615, 1.424, 22.363], [3.085, 7.017, 16.02], [2.588, 8.656, 20.284], [9.055, 3.21, 19.622], [0.254, 6.992, 19.262], [9.03, 10.173, 21.882], [3.732, 8.427, 23.842], [7.735, 0.37, 14.21], [8.146, 8.474, 20.197], [3.732, 4.931, 23.843], [2.366, 4.928, 22.367], [3.541, 3.078, 19.771], [6.392, 10.001, 15.533], [0.922, 4.925, 23.889], [3.732, 1.428, 23.842], [8.982, 4.926, 23.84], [1.253, 6.676, 22.078], [10.029, 2.38, 17.778], [9.032, 3.175, 21.881], [6.175, 8.424, 23.887], [7.667, 1.464, 20.172], [6.504, 3.174, 22.078], [5.672, 10.212, 18.296], [5.03, 10.174, 23.468], [1.144, 1.239, 18.665], [9.082, 9.424, 14.832], [6.174, 1.424, 23.89], [7.903, 4.899, 20.249], [1.253, 3.175, 22.08], [1.253, 10.176, 22.079], [7.616, 4.924, 22.364], [3.088, 2.442, 15.081], [2.365, 1.426, 22.368], [8.763, 6.571, 19.53], [4.995, 8.245, 19.433], [7.615, 8.425, 22.364], [4.064, 10.136, 19.688], [2.235, 5.118, 16.544], [0.051, 9.834, 18.807], [3.781, 10.176, 21.883], [5.029, 6.674, 23.467], [6.502, 6.674, 22.077], [3.782, 6.677, 21.883], [0.091, 8.051, 13.339], [2.637, 10.28, 18.227], [0.924, 8.425, 23.891], [7.629, 3.21, 18.021], [10.359, 3.74, 15.079], [0.581, 9.265, 15.068], [1.294, 8.152, 16.566], [4.82, 6.496, 17.058], [0.924, 1.424, 23.891], [1.752, 0.197, 14.354], [6.174, 4.923, 23.889], [2.643, 6.8, 18.263], [8.456, 6.524, 15.496], [4.791, 4.127, 18.599], [4.496, 6.303, 19.452], [8.517, 7.415, 13.555], [7.134, 9.243, 12.807], [4.572, 9.592, 13.219], [6.13, 8.352, 17.159], [2.228, 2.98, 18.21], [4.95, 1.592, 19.748], [2.361, 7.946, 14.217], [4.395, 0.34, 15.116], [0.936, 2.217, 14.556], [4.119, 3.896, 16.346], [4.117, 8.838, 16.157], [2.471, 1.33, 20.259], [8.473, 1.735, 15.58], [8.227, 0.399, 17.839], [0.188, 0.504, 16.397], [8.426, 4.636, 16.126], [9.623, 5.254, 17.86], [9.014, 1.23, 12.828], [10.228, 1.449, 20.086], [5.484, 0.817, 11.558], [7.342, 6.933, 18.174]]}, "structure_after_r2SCAN": {"cell_angstrom": [10.5, 10.5, 29.0], "elements": "O Si O Si O O O O O O Si O Si O O O O Si O Si O O O Si O O Si O O O O Si Si Si O O Si O Si O O O O O O O Si Si Si O Si O Si Si O Si O O O O Si O Si Si O O O O O O Si O O Hf O O Hf Hf Hf Hf O Hf O O Hf O Hf Hf Hf Hf O Hf O O O Hf O O Hf Hf O O O O O O O O O O O Hf Hf O O O O O Hf O Hf Hf O Hf Hf O O O Hf O O O O O O O Hf O O O O O O O O Ce Gd O O Ce O O O Ce Ce Ce O O O O O Ce O O O Gd O", "tags": "01110011101001001010010001100110000011100011000111010000011110111111101121121222211212222111122112211222212212121121222121121112222112111112121111111111111111111111111", "positions_angstrom": [[3.092, 1.121, 7.475], [0.848, 9.267, 10.344], [5.439, 6.122, 9.45], [5.528, 5.656, 13.86], [2.183, 6.984, 5.684], [3.866, 6.94, 7.724], [1.749, 2.204, 9.477], [10.363, 8.035, 9.896], [3.507, 1.581, 11.375], [9.058, 6.115, 8.393], [5.631, 8.572, 12.781], [5.565, 9.463, 7.316], [1.804, 0.98, 8.44], [0.366, 5.432, 10.169], [3.583, 2.873, 5.661], [0.832, 9.074, 6.322], [9.38, 2.144, 10.144], [8.568, 6.41, 6.882], [1.772, 10.053, 9.257], [7.041, 9.083, 7.878], [3.903, 4.361, 7.958], [6.011, 7.282, 13.754], [1.005, 6.893, 7.995], [4.42, 4.039, 6.444], [9.868, 6.897, 5.993], [5.213, 8.002, 11.304], [9.287, 1.4, 16.638], [9.535, 0.22, 5.314], [8.294, 2.97, 7.943], [0.843, 1.861, 11.945], [5.227, 2.127, 16.494], [8.001, 0.454, 5.847], [0.483, 0.132, 6.049], [3.167, 1.306, 5.87], [6.786, 10.088, 5.109], [8.024, 4.979, 6.26], [1.762, 5.327, 10.994], [7.459, 6.659, 11.029], [7.424, 5.11, 11.697], [7.524, 7.674, 7.124], [7.779, 2.079, 5.668], [0.487, 0.898, 7.496], [6.832, 8.632, 9.416], [8.485, 5.296, 12.875], [7.997, 10.326, 7.376], [5.934, 3.531, 6.65], [3.774, 6.914, 6.08], [7.957, 2.715, 9.578], [2.158, 2.323, 11.044], [5.978, 1.398, 13.46], [7.532, 3.424, 6.592], [1.709, 6.214, 12.315], [3.947, 5.738, 8.831], [5.308, 9.598, 5.719], [4.627, 8.132, 5.368], [0.841, 7.464, 6.471], [4.285, 0.281, 5.302], [6.756, 1.696, 9.896], [3.99, 5.749, 14.369], [10.245, 10.273, 10.941], [9.887, 1.277, 11.396], [4.343, 5.45, 5.616], [10.408, 6.598, 9.143], [6.213, 7.326, 10.215], [7.647, 4.079, 10.472], [1.92, 8.688, 11.419], [2.193, 3.874, 11.481], [2.898, 5.859, 9.994], [6.236, 4.767, 15.022], [1.712, 0.873, 5.237], [1.64, 7.761, 12.724], [5.902, 5.023, 12.385], [3.801, 3.335, 21.604], [6.416, 1.752, 18.099], [0.242, 4.339, 19.585], [9.001, 8.582, 23.558], [1.51, 8.631, 18.382], [10.298, 3.33, 23.186], [2.387, 8.583, 22.086], [5.05, 3.331, 23.188], [6.522, 10.331, 21.796], [1.16, 5.379, 18.21], [2.708, 5.091, 19.888], [9.05, 6.83, 21.6], [8.944, 10.485, 19.556], [9.001, 1.584, 23.558], [10.298, 6.83, 23.186], [10.299, 10.33, 23.187], [7.635, 1.581, 22.083], [3.085, 7.14, 15.842], [2.611, 8.81, 20.016], [9.07, 3.366, 19.373], [0.266, 7.156, 18.986], [9.05, 10.33, 21.601], [3.752, 8.584, 23.562], [7.717, 0.483, 14.069], [8.178, 8.631, 19.92], [3.752, 5.088, 23.562], [2.386, 5.084, 22.087], [3.54, 3.222, 19.52], [6.398, 10.092, 15.35], [0.942, 5.081, 23.608], [3.752, 1.584, 23.561], [9.002, 5.083, 23.559], [1.273, 6.833, 21.797], [10.067, 2.55, 17.511], [9.052, 3.331, 21.6], [6.195, 8.58, 23.606], [7.675, 1.604, 19.911], [6.523, 3.33, 21.798], [5.671, 10.361, 18.033], [5.049, 10.33, 23.187], [1.165, 1.399, 18.426], [9.099, 9.579, 14.627], [6.194, 1.581, 23.609], [7.946, 5.05, 19.985], [1.273, 3.331, 21.799], [1.273, 10.333, 21.798], [7.636, 5.081, 22.083], [3.18, 2.596, 14.894], [2.385, 1.582, 22.087], [8.791, 6.73, 19.301], [5.027, 8.415, 19.194], [7.635, 8.582, 22.083], [4.074, 10.293, 19.422], [2.238, 5.258, 16.349], [0.083, 10.0, 18.565], [3.801, 10.332, 21.603], [5.049, 6.83, 23.186], [6.522, 6.831, 21.796], [3.802, 6.834, 21.602], [0.147, 8.162, 13.225], [2.649, 10.441, 17.964], [0.944, 8.581, 23.61], [7.65, 3.331, 17.77], [10.385, 3.888, 14.845], [0.605, 9.435, 14.885], [1.274, 8.293, 16.348], [4.823, 6.56, 16.834], [0.944, 1.58, 23.61], [1.874, 0.318, 14.258], [6.194, 5.08, 23.608], [2.665, 6.981, 18.021], [8.407, 6.693, 15.312], [4.817, 4.306, 18.428], [4.491, 6.47, 19.249], [8.533, 7.548, 13.35], [7.072, 9.357, 12.644], [4.529, 9.674, 13.102], [6.161, 8.437, 16.915], [2.293, 3.078, 17.929], [4.942, 1.74, 19.474], [2.44, 8.051, 14.073], [4.384, 0.481, 14.974], [1.093, 2.406, 14.456], [4.204, 4.077, 16.2], [4.134, 8.931, 16.004], [2.477, 1.482, 20.0], [8.443, 1.894, 15.361], [8.264, 0.546, 17.602], [0.187, 0.661, 16.144], [8.472, 4.75, 15.88], [9.649, 5.406, 17.592], [8.899, 1.282, 12.634], [10.23, 1.61, 19.818], [5.49, 0.813, 11.444], [7.336, 7.028, 17.985]]}, "run_times": ["melt and quench of 2 cells with the learned potential PET-MAD, 64 runs (167 atoms): 2,707 to 6,148 s each on 4 vCPUs (AMD EPYC, Intel Xeon).", "r²SCAN relaxation in VASP, 127 runs (167 atoms): 1,610 to 22,745 s each on 16 vCPUs (AMD EPYC, Intel Xeon).", "HSE06 single point in VASP, 4 runs (167 atoms): 1,684 to 2,945 s each on 16 vCPUs (AMD EPYC, Intel Xeon).", "r²SCAN relaxation in VASP, with no result as it passed its time limit: 24,004 s on 16 vCPUs (Intel Xeon)."]}